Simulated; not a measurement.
{"material": "amorphous SiO₂/largely crystalline HfO₂ with an oxide layer of Be", "family": "dipole layers between amorphous silica and largely crystalline hafnia", "design": {"dopant": "Be", "codopant": null, "share": 50}, "added_cations_1e14_per_cm2": {"Be": 7.26}, "method": "Learned potentials made this structure. NEP89 quenched the two films, and PET-MAD relaxed them, and then, with every mass set to 25 u, melted the middle of the stack at 5000 K, held it at 3200 K for 4.5 ps, cooled it to 1400 K in 9 ps and then to 100 K, and relaxed it. r²SCAN at 500 eV (PAW, Γ point, dipole correction) then relaxed it for up to 12 steps, towards 0.12 eV/Å. Atoms tagged 0 stayed where the potentials put them, and those tagged 2 moved as one body. The undoped stacks' and crystalline oxides' values were calculated beforehand in the DFT code, with the same PAW files. A threshold shift is the vacuum step of a blank, which is the same stack with a layer of HfO₂, less this stack's.", "check_against_measurements": "This method missed its check: for six elements, differences between mean shifts were 0.32 V off, where 0.25 was allowed and predicting no change gives 0.44. That supports a large change's direction, and not its size. The other quantities are unchecked. No measured shift was compared for Be.", "limits": "There is no silicon channel, gate metal or fixed charge, and the layer was put at the interface by hand. The potentials have no explicit long-range electrostatics. PET-MAD's energies favour large dipoles more than r²SCAN's do, so it probably exaggerates differences between layers. The slab's free faces can set its gap. The melt's height is fixed by an assumed volume for each oxide, which the added thickness mostly repeats.", "note": "This is one small glass. Its step scatters from glass to glass by 0.6 to 1.2 V, depending on the layer, so only the mean of many is a prediction. A state's shares are as the DFT code divides it among the atoms, and another division would give other shares.", "zero_of_the_shifts": "The blank only adds HfO₂ to HfO₂, which should shift nothing, yet its vacuum step lies 0.26 ± 0.05 V from that of the stack with no layer, for an unknown cause. So the zero of these shifts is unsure by about that much, and those from the blank were mostly more negative than the measured ones.", "threshold_shift_of_all_cells_V": {"mean": 0.151, "standard_error": 0.078, "cells": 127, "mean_from_the_stack_with_no_layer": 0.411}, "r2SCAN": {"vacuum_step_hafnia_less_silica_eV": -1.507, "slab_gap_eV": 4.105, "highest_filled_state_shares": {"Si": 0.02, "O": 0.93, "Hf": 0.01, "Be": 0.04}, "lowest_empty_state_shares": {"Si": 0.0, "O": 0.4, "Hf": 0.6, "Be": 0.0}, "threshold_shift_V": -0.575, "largest_force_left_eV_per_angstrom": 0.108, "dopants": {"Be": {"effective_coordination_number": 3.01, "oxygen_bond_angstrom": 1.547, "share_of_its_oxygens_on_Si": 0.44, "share_of_its_oxygens_on_Hf": 0.61}}, "Si_O_Si_bridges": 42, "oxygens_on_one_Si": 11, "O_O_bonds": 0}, "structure_from_the_learned_potentials": {"cell_angstrom": [10.5, 10.5, 28.0], "elements": "Si Si Si O O Si O Si O O O O O Si O Si O Si O O O Si O O Si O O O O O Si Si Si O Si Si O Si O O O O Si O Si O O O O O Si Si O O O Si Si O O O Si O O Si O O O O O O O O Hf O O O Hf O O O O O O O O O O O Hf Hf O O O O Hf O Hf Hf Hf Hf Hf O O O O Hf O Hf O Hf Hf O O O O Hf O O Hf O Hf Hf Hf O O Hf Hf O Hf Hf O O O O Hf O O O O O O O O O O Be O O Be O Be O O Be Be Be O Be O Be", "tags": "1000001001111010101000100000111111001100000110100011111111101111011010001222122122122221111112211121212112121222112111222112211122122121112212211111111111111111", "positions_angstrom": [[4.558, 7.539, 11.519], [4.351, 6.326, 8.991], [2.448, 8.462, 8.142], [2.838, 4.144, 6.302], [7.627, 9.33, 5.444], [5.653, 1.527, 7.891], [5.264, 0.623, 9.174], [7.677, 0.293, 6.138], [6.146, 0.677, 6.572], [10.101, 1.452, 14.169], [8.046, 7.697, 12.621], [3.838, 6.22, 10.567], [3.91, 7.978, 12.871], [7.079, 5.138, 6.244], [8.254, 10.178, 12.16], [1.261, 4.443, 6.552], [1.916, 4.36, 10.453], [0.442, 7.311, 6.492], [4.614, 8.834, 10.538], [1.574, 8.473, 6.758], [0.241, 3.421, 5.75], [9.214, 2.897, 6.067], [8.018, 5.074, 12.024], [8.537, 1.519, 5.408], [8.112, 7.9, 6.074], [5.745, 7.101, 8.832], [7.882, 7.853, 7.695], [10.353, 6.924, 7.943], [9.779, 3.895, 10.295], [0.21, 0.246, 11.794], [0.025, 7.66, 9.463], [9.389, 10.301, 10.951], [7.539, 6.532, 11.656], [0.224, 6.271, 10.264], [7.291, 6.694, 8.684], [4.309, 4.074, 6.98], [4.714, 7.834, 15.278], [7.728, 9.13, 13.306], [3.362, 9.729, 8.49], [4.557, 2.524, 7.293], [8.149, 4.062, 5.683], [8.451, 0.153, 7.556], [8.473, 1.536, 8.425], [9.62, 8.842, 10.179], [4.105, 10.217, 9.816], [7.405, 5.312, 7.836], [1.459, 8.406, 9.409], [3.285, 7.091, 8.056], [7.002, 2.208, 8.494], [9.685, 7.836, 5.64], [1.371, 9.629, 15.556], [9.239, 3.968, 11.876], [7.998, 6.728, 10.098], [5.554, 2.889, 16.741], [8.569, 2.592, 12.31], [0.795, 0.892, 13.166], [3.446, 1.68, 11.908], [9.001, 0.951, 9.867], [0.878, 8.087, 15.567], [4.376, 4.826, 8.415], [3.17, 4.574, 11.375], [5.936, 6.734, 11.72], [2.029, 1.873, 12.732], [0.532, 4.743, 9.724], [0.984, 4.418, 8.171], [3.124, 0.654, 10.675], [3.938, 3.156, 11.337], [9.368, 2.627, 7.665], [6.114, 9.458, 13.589], [7.318, 6.586, 5.51], [1.026, 5.926, 5.914], [5.529, 4.662, 6.055], [1.217, 9.933, 18.509], [3.913, 6.397, 20.77], [6.4, 1.15, 22.529], [3.913, 9.896, 20.772], [6.664, 3.023, 18.469], [6.442, 6.397, 20.572], [1.195, 6.393, 20.593], [8.14, 3.037, 17.072], [6.399, 4.648, 22.526], [3.601, 1.143, 22.59], [7.992, 0.585, 17.638], [8.84, 8.144, 22.592], [1.155, 4.643, 22.549], [6.4, 8.153, 22.522], [9.17, 2.89, 20.778], [2.732, 6.493, 16.882], [6.744, 9.825, 18.476], [4.083, 8.158, 17.268], [5.335, 8.043, 18.945], [2.469, 4.638, 18.599], [2.759, 9.781, 16.426], [6.442, 9.904, 20.568], [2.452, 6.394, 22.173], [7.81, 8.213, 18.112], [1.407, 6.521, 18.546], [9.322, 4.626, 17.426], [10.287, 1.141, 21.072], [9.238, 1.445, 16.315], [7.693, 9.895, 22.157], [2.584, 8.296, 18.639], [1.197, 9.895, 20.592], [5.151, 1.061, 15.206], [2.949, 2.817, 16.878], [2.452, 2.892, 22.172], [5.313, 6.308, 17.042], [10.284, 4.641, 21.075], [8.061, 6.106, 16.715], [7.693, 6.394, 22.159], [2.452, 9.894, 22.173], [9.169, 9.892, 20.776], [0.103, 8.175, 18.943], [2.622, 0.964, 18.486], [6.444, 2.893, 20.57], [1.451, 2.767, 18.413], [0.092, 2.945, 16.88], [7.826, 4.748, 18.854], [7.692, 2.891, 22.158], [3.6, 8.144, 22.589], [5.031, 4.646, 21.053], [3.929, 4.574, 17.19], [6.816, 6.497, 18.408], [1.197, 2.888, 20.59], [3.915, 2.895, 20.774], [9.283, 7.482, 15.787], [4.2, 1.156, 17.074], [0.184, 6.187, 16.928], [5.03, 8.148, 21.051], [5.032, 1.146, 21.052], [8.48, 9.064, 14.749], [1.156, 8.145, 22.55], [8.839, 4.641, 22.59], [1.545, 5.529, 14.699], [10.286, 8.144, 21.075], [0.031, 4.628, 19.002], [0.105, 1.143, 18.969], [9.572, 6.258, 14.439], [1.156, 1.146, 22.55], [8.842, 1.14, 22.591], [5.236, 9.838, 17.177], [9.17, 6.393, 20.78], [3.599, 4.645, 22.588], [5.44, 1.281, 18.83], [4.638, 1.013, 12.69], [0.225, 5.38, 13.877], [10.486, 4.401, 12.773], [5.238, 4.473, 18.842], [4.889, 8.447, 13.923], [4.183, 5.067, 15.176], [1.456, 6.529, 15.842], [0.276, 10.387, 16.56], [3.192, 5.233, 12.761], [2.951, 5.212, 14.223], [5.342, 0.405, 13.824], [4.919, 6.351, 15.501], [7.728, 1.804, 14.889], [6.285, 2.064, 15.483], [1.504, 10.237, 14.089], [8.665, 1.926, 13.622]]}, "structure_after_r2SCAN": {"cell_angstrom": [10.5, 10.5, 28.0], "elements": "Si Si Si O O Si O Si O O O O O Si O Si O Si O O O Si O O Si O O O O O Si Si Si O Si Si O Si O O O O Si O Si O O O O O Si Si O O O Si Si O O O Si O O Si O O O O O O O O Hf O O O Hf O O O O O O O O O O O Hf Hf O O O O Hf O Hf Hf Hf Hf Hf O O O O Hf O Hf O Hf Hf O O O O Hf O O Hf O Hf Hf Hf O O Hf Hf O Hf Hf O O O O Hf O O O O O O O O O O Be O O Be O Be O O Be Be Be O Be O Be", "tags": "1000001001111010101000100000111111001100000110100011111111101111011010001222122122122221111112211121212112121222112111222112211122122121112212211111111111111111", "positions_angstrom": [[4.674, 7.495, 11.527], [4.351, 6.326, 8.991], [2.448, 8.462, 8.142], [2.838, 4.144, 6.302], [7.627, 9.33, 5.444], [5.653, 1.527, 7.891], [5.316, 0.57, 9.148], [7.677, 0.293, 6.138], [6.146, 0.677, 6.572], [10.426, 1.385, 14.145], [8.155, 7.675, 12.614], [3.906, 6.208, 10.581], [4.092, 7.977, 12.897], [7.079, 5.138, 6.244], [8.476, 10.184, 12.203], [1.261, 4.443, 6.552], [2.008, 4.419, 10.457], [0.442, 7.311, 6.492], [4.687, 8.77, 10.513], [1.574, 8.473, 6.758], [0.241, 3.421, 5.75], [9.214, 2.897, 6.067], [8.191, 5.074, 12.057], [8.537, 1.519, 5.408], [8.112, 7.9, 6.074], [5.745, 7.101, 8.832], [7.882, 7.853, 7.695], [10.353, 6.924, 7.943], [9.902, 3.861, 10.345], [0.402, 0.251, 11.73], [0.046, 7.647, 9.462], [9.529, 10.327, 10.936], [7.652, 6.503, 11.654], [0.252, 6.263, 10.265], [7.291, 6.694, 8.684], [4.309, 4.074, 6.98], [5.168, 7.774, 15.205], [7.95, 9.114, 13.321], [3.362, 9.729, 8.49], [4.557, 2.524, 7.293], [8.149, 4.062, 5.683], [8.451, 0.153, 7.556], [8.473, 1.536, 8.425], [9.672, 8.855, 10.17], [4.175, 10.15, 9.799], [7.405, 5.312, 7.836], [1.485, 8.38, 9.419], [3.285, 7.091, 8.056], [7.002, 2.208, 8.494], [9.685, 7.836, 5.64], [1.814, 9.601, 15.49], [9.419, 3.97, 11.937], [8.044, 6.712, 10.079], [6.054, 2.87, 16.732], [8.777, 2.585, 12.382], [1.072, 0.826, 13.101], [3.656, 1.669, 11.856], [9.058, 0.96, 9.86], [1.278, 8.077, 15.564], [4.376, 4.826, 8.415], [3.311, 4.526, 11.327], [6.041, 6.665, 11.717], [2.263, 1.867, 12.713], [0.604, 4.743, 9.736], [0.984, 4.418, 8.171], [3.25, 0.564, 10.728], [4.057, 3.105, 11.142], [9.368, 2.627, 7.665], [6.339, 9.488, 13.548], [7.318, 6.586, 5.51], [1.026, 5.926, 5.914], [5.529, 4.662, 6.055], [1.736, 9.909, 18.471], [4.511, 6.375, 20.745], [6.998, 1.129, 22.504], [4.511, 9.875, 20.746], [7.179, 3.016, 18.461], [7.04, 6.376, 20.547], [1.793, 6.371, 20.568], [8.671, 2.966, 17.132], [6.997, 4.627, 22.501], [4.198, 1.122, 22.565], [8.543, 0.455, 17.571], [9.438, 8.123, 22.567], [1.752, 4.622, 22.524], [6.998, 8.132, 22.497], [9.767, 2.868, 20.752], [3.178, 6.489, 16.819], [7.256, 9.769, 18.419], [4.584, 8.132, 17.199], [5.881, 8.006, 18.895], [3.017, 4.638, 18.572], [3.238, 9.735, 16.303], [7.04, 9.882, 20.543], [3.05, 6.373, 22.148], [8.307, 8.153, 17.948], [1.918, 6.504, 18.499], [9.834, 4.587, 17.426], [10.885, 1.12, 21.047], [9.725, 1.418, 16.286], [8.291, 9.874, 22.132], [3.114, 8.289, 18.586], [1.794, 9.874, 20.566], [5.53, 1.094, 15.144], [3.453, 2.796, 16.872], [3.049, 2.871, 22.147], [5.786, 6.275, 16.972], [10.882, 4.62, 21.05], [8.516, 5.991, 16.67], [8.29, 6.373, 22.134], [3.049, 9.873, 22.148], [9.767, 9.871, 20.75], [0.637, 8.164, 18.922], [3.153, 0.917, 18.44], [7.042, 2.872, 20.544], [1.97, 2.755, 18.374], [0.61, 2.926, 16.85], [8.372, 4.729, 18.86], [8.29, 2.87, 22.133], [4.198, 8.123, 22.564], [5.629, 4.625, 21.028], [4.432, 4.554, 17.153], [7.31, 6.431, 18.342], [1.795, 2.867, 20.565], [4.513, 2.874, 20.748], [9.653, 7.5, 15.803], [4.704, 1.131, 17.058], [0.626, 6.186, 16.931], [5.628, 8.126, 21.026], [5.63, 1.125, 21.027], [8.742, 9.015, 14.738], [1.754, 8.124, 22.524], [9.436, 4.62, 22.565], [1.9, 5.503, 14.677], [10.883, 8.123, 21.05], [0.594, 4.591, 18.972], [0.653, 1.129, 18.948], [9.965, 6.348, 14.41], [1.754, 1.124, 22.524], [9.44, 1.119, 22.566], [5.725, 9.817, 17.132], [9.768, 6.372, 20.755], [4.197, 4.624, 22.562], [6.001, 1.248, 18.807], [4.896, 1.093, 12.64], [0.557, 5.399, 13.866], [10.687, 4.399, 12.81], [5.797, 4.501, 18.808], [5.156, 8.445, 13.876], [4.575, 5.029, 15.131], [1.85, 6.525, 15.813], [0.777, 10.4, 16.518], [3.509, 5.08, 12.748], [3.303, 5.142, 14.214], [5.62, 0.449, 13.75], [5.352, 6.297, 15.435], [8.125, 1.784, 14.947], [6.691, 2.054, 15.46], [1.811, 10.156, 13.987], [8.985, 1.882, 13.654]]}, "run_times": ["melt and quench of 2 cells with the learned potential PET-MAD, 64 runs (160 atoms): 2,552 to 5,423 s each on 4 vCPUs (AMD EPYC, Intel Xeon).", "r²SCAN relaxation, 127 runs (160 atoms): 100 to 763 s each on 16 vCPUs (AMD EPYC, Intel Xeon).", "HSE06 single point, 4 runs (160 atoms): 381 to 795 s each on 16 vCPUs (AMD EPYC, Intel Xeon)."]}